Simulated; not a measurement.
{"formula": "FeCr(PO4)2", "space_group": "R3", "property": "electric field gradients and quadrupole couplings", "method": {"name": "r²SCAN+U (U = 2.5 eV on Fe and 1 eV on Cr)", "program": "dft", "known_error": "In our tests on 74 crystals, none a known magnet or with a U, 83 quadrupole couplings lay typically 10% from the measured ones, but small ones can be far off, and in four salts with nearly degenerate d orbitals Fe's Mössbauer splittings were mostly 1.6 to 3 times too large."}, "notes": ["The gradients are for atoms at rest. Vzz is the tensor's principal value of largest size. A coupling is the size of eQVzz/h, for the isotope's tabulated quadrupole moment Q (Stone, IAEA, INDC(NDS)-0833, 2021). A site's number counts its element's sites in the structure's order.", "The gradients are those of the magnetic state, whose order, uneven filling of the orbitals or slight distortion can give a site a gradient or an asymmetry that the structure's symmetry forbids. Where it makes a site's atoms differ, the largest is given. An NQR line leaves out the hyperfine field of that order, which would split it.", "The remaining notes are on the crystal's structure and ground state.", "In our tests on oxides, the gap in r²SCAN with a U missed measured ones by 0.5 eV on average, and was about as often too wide as too narrow.", "r²SCAN+U can choose the wrong magnetic order, or give one to a crystal that really has none."], "caution": "Some of these results are doubtful; see the notes after them.", "values": {"sites": {"Fe1": {"Vzz_1e21_V_per_m2": 2.42, "asymmetry": 0.0}, "Fe2": {"Vzz_1e21_V_per_m2": 2.18, "asymmetry": 0.0}, "Fe3": {"Vzz_1e21_V_per_m2": 2.61, "asymmetry": 0.0}, "Cr1": {"Vzz_1e21_V_per_m2": -1.0, "asymmetry": 0.0, "isotope": "53Cr", "quadrupole_coupling_size_MHz": 3.63, "highest_NQR_line_MHz": 1.82}, "Cr2": {"Vzz_1e21_V_per_m2": 0.66, "asymmetry": 0.0, "isotope": "53Cr", "quadrupole_coupling_size_MHz": 2.39, "highest_NQR_line_MHz": 1.2}, "Cr3": {"Vzz_1e21_V_per_m2": -1.07, "asymmetry": 0.0, "isotope": "53Cr", "quadrupole_coupling_size_MHz": 3.87, "highest_NQR_line_MHz": 1.94}, "P1": {"Vzz_1e21_V_per_m2": 2.38, "asymmetry": 0.5}, "P2": {"Vzz_1e21_V_per_m2": 2.46, "asymmetry": 0.52}, "O1": {"Vzz_1e21_V_per_m2": 11.0, "asymmetry": 0.12, "Vzz_axis": "at 13° to its shortest bond (to P)", "isotope": "17O", "quadrupole_coupling_size_MHz": 6.81, "highest_NQR_line_MHz": 2.04}, "O2": {"Vzz_1e21_V_per_m2": 10.6, "asymmetry": 0.76, "Vzz_axis": "towards a neighbouring P", "isotope": "17O", "quadrupole_coupling_size_MHz": 6.57, "highest_NQR_line_MHz": 1.81}, "O3": {"Vzz_1e21_V_per_m2": 10.3, "asymmetry": 0.1, "Vzz_axis": "at 12° to its shortest bond (to P)", "isotope": "17O", "quadrupole_coupling_size_MHz": 6.4, "highest_NQR_line_MHz": 1.92}, "O4": {"Vzz_1e21_V_per_m2": 10.4, "asymmetry": 0.92, "Vzz_axis": "towards a neighbouring P", "isotope": "17O", "quadrupole_coupling_size_MHz": 6.41, "highest_NQR_line_MHz": 1.72}, "O5": {"Vzz_1e21_V_per_m2": 10.2, "asymmetry": 0.11, "Vzz_axis": "at 13° to its shortest bond (to P)", "isotope": "17O", "quadrupole_coupling_size_MHz": 6.31, "highest_NQR_line_MHz": 1.89}, "O6": {"Vzz_1e21_V_per_m2": 10.2, "asymmetry": 0.1, "Vzz_axis": "at 13° to its shortest bond (to P)", "isotope": "17O", "quadrupole_coupling_size_MHz": 6.34, "highest_NQR_line_MHz": 1.9}, "O7": {"Vzz_1e21_V_per_m2": 10.9, "asymmetry": 0.73, "Vzz_axis": "towards a neighbouring P", "isotope": "17O", "quadrupole_coupling_size_MHz": 6.72, "highest_NQR_line_MHz": 1.86}, "O8": {"Vzz_1e21_V_per_m2": 10.6, "asymmetry": 0.74, "Vzz_axis": "towards a neighbouring P", "isotope": "17O", "quadrupole_coupling_size_MHz": 6.54, "highest_NQR_line_MHz": 1.81}}}, "structure": {"cell": {"a": 8.532, "c": 19.987}, "sites": [["Fe", "3a", 0, 0, 0], ["Fe", "3a", 0, 0, 0.2078], ["Fe", "3a", 0, 0, 0.5005], ["Cr", "3a", 0, 0, 0.3537], ["Cr", "3a", 0, 0, 0.7126], ["Cr", "3a", 0, 0, 0.8549], ["P", "9b", 0.0002, 0.7003, 0.1035], ["P", "9b", 0.0365, 0.3692, 0.2712], ["O", "9b", 0.0102, 0.2021, 0.6663], ["O", "9b", 0.0077, 0.1752, 0.283], ["O", "9b", 0.0097, 0.8038, 0.166], ["O", "9b", 0.0064, 0.8332, 0.7822], ["O", "9b", 0.14, 0.4591, 0.2081], ["O", "9b", 0.1397, 0.6802, 0.7081], ["O", "9b", 0.1668, 0.4897, 0.5922], ["O", "9b", 0.1663, 0.6745, 0.0915]], "relaxed_in": "r²SCAN+U (U = 2.5 eV on Fe and 1 eV on Cr)", "starting_structure": "a calculated one from the Materials Project"}, "ground_state": {"method": "r²SCAN+U", "program": "dft", "energy_above_hull_meV_per_atom": 44, "magnetic_order": "ferrimagnetic"}, "notes_on_the_results": {"notes": ["By Löwdin's projections, O1's p orbital along the axis of Vzz holds 1.54 electrons, and the two across it 1.79 each on average; O2's p orbital along the axis of Vzz holds 1.55 electrons, and the two across it 1.80 each on average; O7's p orbital along the axis of Vzz holds 1.54 electrons, and the two across it 1.80 each on average. These counts move charge from anions to cations, so they compare only between sites with like neighbours, and to about 0.03 electron. In our tests such counts followed large changes of a gradient, but not always those of about 10%.", "Where the asymmetry is near 1, Vzz's sign and axis say little."]}, "run_times": {"this_property": ["r²SCAN+U single point with electric field gradients (36 atoms, 128 k-points, spin-polarised): 1.8 min on 16 vCPUs (Intel Xeon).", "r²SCAN+U single point (36 atoms, 128 k-points, spin-polarised): 2.2 min on 16 vCPUs (Intel Xeon).", "Together these used 64 vCPU-minutes."]}}